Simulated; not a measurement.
{"series": "Knocking Si, kicked with any ligands of its own, off bare Si(100), with buckled dimers (p(2×2)), along the normal, after a modification (1 in the cell, or 0.8 per nm²)", "what_changes": "the modifier, and with it the site", "about": "These values are gathered from the members' own records, and the series may have further members that aren't given here. A pair of members is compared in the methods that have both. The methods disagree on it if two put it in opposite orders, each by more than any stated margin, and it's otherwise too close to tell if one is within that margin. Signs are counted likewise. A percentage is null where the mean size is within the margin. Agreement between methods doesn't show that they're right.", "quantities": [{"quantity": "the least kick that takes it off, in eV", "methods_and_checks": ["Molecular dynamics in r²SCAN in VASP, on few k-points, with each threshold found to within 3%. Where surfaces are compared, each has one site, chosen for its few bonds to the host, and beside a foreign atom if any is. It needn't be the easiest site. A group's atoms all get the same velocity, and the threshold for a recoil of just one of them could be quite different. A sample was searched again in other functionals. Three thresholds in r²SCAN were checked against electron-beam damage. A threshold's largest part is the energy to free an atom, which was checked by 24 elements' cohesive energies, without zero-point or spin–orbit terms. In r²SCAN those are a mean of 0.36 eV (6%) off, and the differences between elements 0.51 eV (25%), of which 94% have the right sign. The three thresholds meet the marks that were set beforehand, but those differences miss theirs, of 20%, so a comparison between elemental solids is rough."], "members": [{"member": "added HBr: SiBr from atom 66, with 3 bonds to Si", "note": "A weaker kick tears the group apart, so this doesn't show how strongly its leading atom is held. Its own record lists doubts.", "r²SCAN": 17.4}, {"member": "added HCl: SiCl from atom 66, with 3 bonds to Si", "r²SCAN": 8.94}, {"member": "added HF: SiF from atom 50, with 3 bonds to Si", "note": "After a weaker kick it comes back while moving fast sideways, and might then bounce off.", "r²SCAN": 8.1}]}, {"quantity": "the frozen removal energy, in eV", "methods_and_checks": ["In VASP, on few k-points. The energy to take the kicked atoms far away with every atom frozen, theirs and the slab's, as single points on the r²SCAN structure. The slab and the free atoms are each neutral, and each the lowest that a few starting spins led to. The other methods start from r²SCAN's electronic states, and only rVV10 has long-range dispersion. Nothing relaxes, so it's more than a desorption energy. It can't be measured."], "members": [{"member": "added HBr: SiBr from atom 66, with 3 bonds to Si", "note": "Its own record lists doubts.", "r²SCAN": 6.35, "r²SCAN+rVV10": 6.58, "PBEsol": 6.3, "RPBE": 5.54, "HSE06": 6.42}, {"member": "added HCl: SiCl from atom 66, with 3 bonds to Si", "r²SCAN": 6.35, "r²SCAN+rVV10": 6.56, "PBEsol": 6.3, "RPBE": 5.56, "HSE06": 6.42}, {"member": "added HF: SiF from atom 50, with 3 bonds to Si", "r²SCAN": 6.2, "r²SCAN+rVV10": 6.36, "PBEsol": 6.1, "RPBE": 5.41, "HSE06": 6.38}], "agreement": {"margin": 0.1, "all methods": {"on_each_member's_sign": {"agree": 3, "disagree": 0}, "on_each_pair's_order": {"agree": 0, "disagree": 0, "too_close_to_tell": 3}}, "r²SCAN+rVV10 against r²SCAN": {"on_each_member's_sign": {"agree": 3, "disagree": 0}, "on_each_pair's_order": {"agree": 2, "disagree": 0, "too_close_to_tell": 1}, "mean_difference": 0.2, "mean_absolute_difference_as_percent_of_the_mean_size": 3.2, "mean_absolute_difference_in_changes_between_members_as_percent_of_their_mean_size": null}, "PBEsol against r²SCAN": {"on_each_member's_sign": {"agree": 3, "disagree": 0}, "on_each_pair's_order": {"agree": 2, "disagree": 0, "too_close_to_tell": 1}, "mean_difference": -0.0667, "mean_absolute_difference_as_percent_of_the_mean_size": 1.1, "mean_absolute_difference_in_changes_between_members_as_percent_of_their_mean_size": null}, "RPBE against r²SCAN": {"on_each_member's_sign": {"agree": 3, "disagree": 0}, "on_each_pair's_order": {"agree": 2, "disagree": 0, "too_close_to_tell": 1}, "mean_difference": -0.797, "mean_absolute_difference_as_percent_of_the_mean_size": 12.6, "mean_absolute_difference_in_changes_between_members_as_percent_of_their_mean_size": null}, "HSE06 against r²SCAN": {"on_each_member's_sign": {"agree": 3, "disagree": 0}, "on_each_pair's_order": {"agree": 0, "disagree": 0, "too_close_to_tell": 3}, "mean_difference": 0.107, "mean_absolute_difference_as_percent_of_the_mean_size": 1.7, "mean_absolute_difference_in_changes_between_members_as_percent_of_their_mean_size": null}}}]}